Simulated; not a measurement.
{"formula": "V3SIBr6", "space_group": "Cm", "property": "orbital make-up of the electronic states", "method": {"name": "r²SCAN+U+rVV10 (U = 1 eV on V), with Löwdin's projections of the states", "program": "our DFT code", "known_error": "In our tests on eleven compounds of Cr to Ni, VASP's U, which acts on other orbitals than our DFT code's, gave the d states 1 to 9 points more of the valence edge, in one made the lowest empty state another band's, and moved the d states' centre up by up to 0.4 eV and the anion's p down by up to 0.6 in the five where those were compared, while another choice of orbitals often changes a share by 10 to 60% of itself."}, "notes": ["Our DFT code projects the states on free atoms' orbitals, made orthogonal by Löwdin's method, and our own script averages over energy, so counts and shares are approximate.", "A shell's centre is the mean energy of the middle 80% of its filled states, over all its element's atoms, and its marks are the means around their 10% and 90% points. Its count includes its share of the bonds, so a formally empty shell has one too.", "Energies are from the valence-band top, and states are counted down to −17 eV. A shell may have gaps between its marks, so its centre is a mean and needn't be a level. Weight in a distant band can pull a mark far out, and the centre too.", "The U lowers the filled states of the shell that it acts on and raises the empty ones, so these figures depend on its size.", "The shares of the highest filled and the lowest empty state are means over any states that are degenerate with them. Those within 0.3 eV can differ, since a flatter band nearby can outweigh that state.", "The rest of the states lies in shells that aren't named, such as most elements' outer s, or in no orbital, as between the atoms. Most metals' empty p shells aren't projected on, so their neighbours' counts and shares take in part of that weight.", "These states are calculated without spin–orbit coupling, which would split Br 4p and I 5p.", "The remaining notes are on the crystal's structure and ground state.", "In our tests on five chlorides and bromides, the gap in r²SCAN with a U was up to 1.5 eV too narrow.", "r²SCAN+U+rVV10 can choose the wrong magnetic order, or give one to a crystal that really has none.", "With a U, an order of the d orbitals can distort a crystal far more than it really does."], "caution": "The crystal's structure or ground state is in some doubt; see the notes after the results.", "values": {"filled_shells": {"V 3d": {"electrons_per_atom": 3.5, "centre_eV": -1.82, "lower_mark_eV": -4.2, "upper_mark_eV": -0.3}, "S 3p": {"electrons_per_atom": 4.6, "centre_eV": -2.37, "lower_mark_eV": -4.0, "upper_mark_eV": -0.8}, "I 5p": {"electrons_per_atom": 5.2, "centre_eV": -2.37, "lower_mark_eV": -4.2, "upper_mark_eV": -0.8}, "Br 4p": {"electrons_per_atom": 5.4, "centre_eV": -2.47, "lower_mark_eV": -4.0, "upper_mark_eV": -0.8}}, "shares_within_0.3_eV_of_the_valence_band_top_percent": {"V 3d": 47, "Br 4p": 38, "S 3p": 7, "I 5p": 7, "the rest": 1}, "shares_within_0.3_eV_of_the_conduction_band_bottom_percent": {"V 3d": 83, "Br 4p": 8, "S 3p": 5, "I 5p": 2, "the rest": 2}, "shares_of_the_highest_filled_state_percent": {"V 3d": 48, "Br 4p": 35, "S 3p": 9, "I 5p": 7, "the rest": 1}, "shares_of_the_lowest_empty_state_percent": {"V 3d": 78, "Br 4p": 10, "S 3p": 9, "the rest": 3}, "other_spins_edge_below_the_valence_band_top_eV": 0.45, "other_spins_edge_above_the_conduction_band_bottom_eV": 1.13, "top_and_bottom_have_opposite_spins": false}, "structure": {"cell": {"a": 13.011, "b": 7.313, "c": 6.175, "beta": 90.67}, "sites": [["V", "2a", 0, 0, 0], ["V", "4b", 0.2417, 0.2313, 0.9934], ["S", "2a", 0.16, 0, 0.7942], ["I", "2a", 0.8279, 0, 0.2737], ["Br", "2a", 0.3247, 0, 0.2477], ["Br", "2a", 0.6649, 0, 0.7781], ["Br", "4b", 0.0813, 0.2417, 0.2377], ["Br", "4b", 0.4109, 0.2528, 0.7781]], "relaxed_in": "r²SCAN+U+rVV10 (U = 1 eV on V)", "starting_structure": "a calculated one, made by putting other elements into a structure from the Materials Project or the Crystallography Open Database and relaxing it with the learned potential PET-OMat"}, "ground_state": {"method": "r²SCAN+U+rVV10", "program": "our DFT code", "energy_above_hull_meV_per_atom": 42, "magnetic_order": "ferromagnetic", "kind_of_order_is_decided_in_this_method": false}, "notes_on_the_results": {"notes": ["The remaining notes are on the crystal's structure and ground state.", "The crystal's relaxation began in space group P3m1 with 11 atoms in the primitive cell, and didn't keep that symmetry.", "The magnetic order is undecided, since an order that lay near or below parallel spins in rougher runs has no final run on this structure.", "The electrons with a U may settle in several states, and this is the lowest that a search found in this cell."]}, "run_times": {"this_property": ["Our DFT code, r²SCAN+U+rVV10 single point with density of states (22 atoms, 60 k-points, 360-point k-mesh for the density of states, spin-polarised): 9.8 min on 16 vCPUs (Intel Xeon)."]}}